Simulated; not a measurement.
{"formula": "CsCuScBr6", "space_group": "P1", "property": "refractive index and optical absorption", "method": {"name": "r²SCAN+rVV10 by independent particles, moved to HSE06's gap, without excitons, local fields, phonons or spin–orbit coupling", "program": "dft", "known_error": "We have no test on magnets, and in our tests on 54 other crystals with direct gaps over 1.2 eV, it missed the refractive index measured below the gap by 3% on average."}, "notes": ["The onsets share the error of HSE06's gap. In our tests on 44 magnetic insulators of 3d metals, HSE06 missed the measured gap, mostly an edge of absorption, by 0.7 eV on average, and was usually too wide.", "The remaining notes are on the crystal's structure and ground state.", "Without a U, the gap in r²SCAN+rVV10 of a compound with moments on an open d shell can be several times too narrow.", "r²SCAN+rVV10 can choose the wrong magnetic order, or give one to a crystal that really has none."], "caution": "Some of these results are doubtful; see the notes after them.", "structure": {"cell": {"a": 6.533, "b": 6.52, "c": 6.952, "alpha": 93.82, "beta": 101.43, "gamma": 103.64}, "sites": [["Cs", "1a", 0, 0, 0], ["Cu", "1a", 0.8766, 0.2906, 0.4343], ["Sc", "1a", 0.4707, 0.5619, 0.536], ["Br", "1a", 0.1053, 0.5677, 0.286], ["Br", "1a", 0.2063, 0.1947, 0.5843], ["Br", "1a", 0.4166, 0.771, 0.833], ["Br", "1a", 0.5567, 0.3448, 0.2206], ["Br", "1a", 0.6891, 0.8953, 0.4033], ["Br", "1a", 0.7956, 0.4458, 0.7472]], "relaxed_in": "r²SCAN+rVV10", "starting_structure": "a calculated one from the Alexandria database"}, "values": {"refractive_index_at_long_wavelengths": 2.0, "electronic_permittivity": 4.0, "refractive_index_at_589_nm": 2.52, "refractive_index_at_589_nm_by_polarisation": {"at 6° from c": 2.17, "at 35° from a": 2.5, "at 18° from b": 2.84}, "birefringence_at_long_wavelengths": 0.164, "birefringence_at_589_nm": 0.662, "abbe_number": null, "onset_of_direct_absorption_at_1_per_μm_eV": 2.06, "onset_above_band_gap_eV": 0.16, "onset_of_direct_absorption_at_10_per_μm_eV": 2.14, "direct_absorption_at_589_nm_per_μm": 4.9, "efficiency_of_an_ideal_solar_cell_0.5_μm_thick_by_direct_absorption_percent": 19.6}, "ground_state": {"method": "r²SCAN+rVV10", "program": "dft", "energy_above_hull_meV_per_atom": 58, "magnetic_order": "ferromagnetic", "kind_of_order_is_decided_in_this_method": false}, "notes_on_the_results": {"notes": ["Every transition is moved up by 1.23 eV, which makes the least direct gap 2.03 eV, as in HSE06. The band gap in HSE06 is 1.90 eV, and without a phonon or the flip of a spin nothing is absorbed between the two.", "The transition across r²SCAN+rVV10's least direct gap, at Γ, is weak: its Kane energy 2|p|²/m is 0.01 eV, as a mean over polarisations. The first transition at that point whose mean Kane energy is 1 eV or more lies 3.05 eV higher.", "The polarisations' onsets lie close together: their spread, from where one reaches 1 per μm to where all do, is 0.05 eV.", "Up to 9 eV, the mean ε₂, smoothed by 0.1 eV, has peaks of 2.4 at 2.6 eV and 3.1 at 5.3 eV.", "Light of 589 nm lies above the direct gap, so the index there is the real part of a complex one, which we haven't tested and which can change fast with the wavelength. The mean index doesn't rise from 656 nm to 486, where it is 2.20 and 2.16, so it has no Abbe number.", "Sunlight (AM1.5G) offers 17.1 mA/cm² above the band gap of 1.90 eV, of which a film 500 nm thick on a mirror, with no reflection at its front, absorbs 13.4 by direct transitions. With only the radiative loss of a perfect absorber with that gap, a film's efficiency would be 19.6%. That is as uncertain as the absorption near the edge.", "The shift exceeds the gap that it corrects, so the strength of the absorption near the edge is uncertain. Where that absorption is strong, the index is uncertain too, even at long wavelengths. In a magnet one shift for all transitions is crude, and those within an ion's own shell, which colour many such crystals, are missing.", "The remaining notes are on the crystal's structure and ground state.", "The crystal's relaxation moved far from the starting structure.", "The magnetic order is undecided, since the lowest states are too close to rank with confidence.", "The gap depends on the order: in r²SCAN+rVV10 and on the same k-points, another state, with opposed spins and no net moment, has a gap that is 0.06 eV wider."]}, "run_times": {"this_property": ["HSE06 single point with band energies (9 atoms, 36 k-points, bands at 7 k-points, spin-polarised): 70 s on 16 vCPUs (Intel Xeon).", "r²SCAN+rVV10 single point with independent-particle optics (9 atoms, 144 k-points, 96 bands, k·p interpolation between the k-points, spin-polarised): 1.9 min on 16 vCPUs (Intel Xeon).", "r²SCAN+rVV10 single point with independent-particle optics (9 atoms, 144 k-points, 1 k-point for the optics, 20 empty bands, spin-polarised): 57 s on 16 vCPUs (Intel Xeon).", "Together these used 64 vCPU-minutes."]}}